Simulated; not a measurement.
{"formula": "KScSiS4", "space_group": "P2_1", "property": "spin–orbit splittings at the band edges", "method": {"name": "r²SCAN with spin–orbit coupling", "program": "dft", "known_error": "In our tests on 11 semiconductors with no atom heavier than tellurium, r²SCAN's split-off energies were typically 5% under the measured ones (in Carrier and Wei, arXiv:cond-mat/0403409), while its gaps are usually too narrow, and its spin splittings have had only one test against measurement (Sakano et al., arXiv:1205.3005)."}, "notes": ["The bands, and so the gap, were made self-consistent with spin–orbit coupling, with no atom moved.", "Coordinates of k are in the reciprocal axes of the conventional cell.", "The remaining notes are on the crystal's structure and ground state.", "The gap in r²SCAN is typically 20 to 30% too narrow, by our tests."], "values": {"r²SCAN_gap_without_the_coupling_eV": 2.59, "r²SCAN_gap_with_the_coupling_eV": 2.58, "valence_top_at": "near k = (0.33, 0, −0.58)", "conduction_bottom_at": "near k = (0.46, 0, −0.29)", "valence_spin_splitting_meV": 5, "conduction_spin_splitting_meV": 0}, "structure": {"cell": {"a": 6.176, "b": 6.502, "c": 8.534, "beta": 107.76}, "sites": [["K", "2a", 0.2395, 0, 0.4382], ["Sc", "2a", 0.2695, 0.9819, 0.9518], ["Si", "2a", 0.2764, 0.5179, 0.1667], ["S", "2a", 0.0589, 0.5787, 0.9281], ["S", "2a", 0.0733, 0.5149, 0.3235], ["S", "2a", 0.4751, 0.2535, 0.7896], ["S", "2a", 0.4865, 0.253, 0.1901]], "relaxed_in": "r²SCAN", "starting_structure": "a calculated one from the Open Quantum Materials Database"}, "ground_state": {"method": "r²SCAN", "program": "dft", "energy_above_hull_meV_per_atom": 21, "magnetic_order": "none"}, "notes_on_the_results": {"notes": ["Without the coupling, neither edge is a threefold level that lies clear of the other bands, so no split-off energy is given.", "Spins at the valence edge: the band's two branches lie 5.0 meV apart. The edge is a valley away from the k-points at which time reversal makes them meet, so it has no linear coefficient.", "Spins at the conduction edge: the band's two branches lie within 1 meV of each other. The edge lies 0.153 Å⁻¹ from the zone-boundary point k = (0.5, 0, −0.5), where time reversal makes them meet, and 1.6 meV lower than the band there. That is more than the splitting, so the edge has been moved by something else, and no linear coefficient describes it."]}, "run_times": {"this_property": ["r²SCAN+SOC single point with band energies (14 atoms, 30 k-points, with a search for the band edges over many further k-points): 64 s on 16 vCPUs (Intel Xeon)."]}}